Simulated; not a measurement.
{"series": "Core levels after adsorption of compounds of Hf on fluorinated monoclinic HfO₂(001), with 7.6 bridging F per nm²", "what_changes": "the ligands", "about": "These values are gathered from the members' own records, and the series may have further members that aren't given here. A pair of members is compared in the methods that have both. The methods disagree on it if two put it in opposite orders, each by more than any stated margin, and it's otherwise too close to tell if one is within that margin. Signs are counted likewise. A percentage is null where the mean size is within the margin. Agreement between methods doesn't show that they're right.", "quantities": [{"quantity": "Hf 4f7/2 binding energy from the clean face's vacuum level, in eV", "methods_and_checks": ["Plane-wave PAW DFT in VASP 6.6.1, as the difference of total energies with and without a core hole, corrected on a surface for the hole's periodic images. Each functional takes the same structure, which r²SCAN+rVV10 in our DFT code relaxed, mostly from a learned potential's proposal. Each element's binding energies are tied to one measured line, so the functionals' agreement on their size shows little, and it's their changes between members that test them. The runs have a frozen core, and on our test molecules r²SCAN's 2p shifts of Al, Si, P and S were on average 6 to 7% larger than all-electron PySCF's, by up to 0.6 eV, and some metals' were off by as large a share or more. A small shift whose initial- and final-state parts nearly cancel can be off by a larger one. A member with unlike atoms of an element gives the sort that its note names. Unless the quantity names an element, that atom can be of another element from one member to the next, as the one that binds comes first. Outside metals each face has its own zero, its vacuum level, so a change of binding energy between faces includes that of their potentials, and spectra wouldn't show it as it stands. Members can differ in their site and coverage, and their own records have the known errors."], "members": [{"member": "HfCl4", "note": "4f7/2 of Hf in HfCl4, bonded to 4 Cl, and to O and F of the surface; its sort is unchecked against measurements", "r²SCAN": 23.04, "HSE06": 23.08, "PBEsol": 22.6}, {"member": "Hf(NMe2)4", "note": "4f7/2 of Hf in Hf(NMe2)4, bonded to 4 N, and to O and F of the surface; its sort is unchecked against measurements", "r²SCAN": 21.58, "HSE06": 21.61, "PBEsol": 21.25}, {"member": "HfCp(NMe2)3", "note": "4f7/2 of Hf in HfCp(NMe2)3, bonded to 3 N and 5 C, and to O and F of the surface; its sort is unchecked against measurements", "r²SCAN": 22.05, "HSE06": 22.06, "PBEsol": 21.71}], "agreement": {"margin": 0.1, "all methods": {"on_each_member's_sign": {"agree": 3, "disagree": 0}, "on_each_pair's_order": {"agree": 3, "disagree": 0}}, "HSE06 against r²SCAN": {"on_each_member's_sign": {"agree": 3, "disagree": 0}, "on_each_pair's_order": {"agree": 3, "disagree": 0}, "mean_difference": 0.0267, "mean_absolute_difference_as_percent_of_the_mean_size": 0.1, "mean_absolute_difference_in_changes_between_members_as_percent_of_their_mean_size": 2.1}, "PBEsol against r²SCAN": {"on_each_member's_sign": {"agree": 3, "disagree": 0}, "on_each_pair's_order": {"agree": 3, "disagree": 0}, "mean_difference": -0.37, "mean_absolute_difference_as_percent_of_the_mean_size": 1.7, "mean_absolute_difference_in_changes_between_members_as_percent_of_their_mean_size": 7.5}}}, {"quantity": "shift of the named atom's line from the free molecule's, in eV", "methods_and_checks": ["Plane-wave PAW DFT in VASP 6.6.1, as the difference of total energies with and without a core hole, corrected on a surface for the hole's periodic images. Each functional takes the same structure, which r²SCAN+rVV10 in our DFT code relaxed, mostly from a learned potential's proposal. Each element's binding energies are tied to one measured line, so the functionals' agreement on their size shows little, and it's their changes between members that test them. The runs have a frozen core, and on our test molecules r²SCAN's 2p shifts of Al, Si, P and S were on average 6 to 7% larger than all-electron PySCF's, by up to 0.6 eV, and some metals' were off by as large a share or more. A small shift whose initial- and final-state parts nearly cancel can be off by a larger one. A member with unlike atoms of an element gives the sort that its note names. Unless the quantity names an element, that atom can be of another element from one member to the next, as the one that binds comes first. Outside metals each face has its own zero, its vacuum level, so a change of binding energy between faces includes that of their potentials, and spectra wouldn't show it as it stands. Members can differ in their site and coverage, and their own records have the known errors."], "members": [{"member": "HfCl4", "note": "4f7/2 of Hf in HfCl4, bonded to 4 Cl, and to O and F of the surface; counted from free HfCl4's Hf bonded to 4 Cl; its sort is unchecked against measurements", "r²SCAN": -1.23, "HSE06": -1.19, "PBEsol": -1.29}, {"member": "Hf(NMe2)4", "note": "4f7/2 of Hf in Hf(NMe2)4, bonded to 4 N, and to O and F of the surface; counted from free Hf(NMe2)4's Hf bonded to 4 N; its sort is unchecked against measurements", "r²SCAN": 1.39, "HSE06": 1.42, "PBEsol": 1.33}, {"member": "HfCp(NMe2)3", "note": "4f7/2 of Hf in HfCp(NMe2)3, bonded to 3 N and 5 C, and to O and F of the surface; counted from free HfCp(NMe2)3's Hf bonded to 3 N and 5 C; its sort is unchecked against measurements", "r²SCAN": 1.61, "HSE06": 1.68, "PBEsol": 1.54}], "agreement": {"margin": 0.1, "all methods": {"on_each_member's_sign": {"agree": 3, "disagree": 0}, "on_each_pair's_order": {"agree": 3, "disagree": 0}}, "HSE06 against r²SCAN": {"on_each_member's_sign": {"agree": 3, "disagree": 0}, "on_each_pair's_order": {"agree": 3, "disagree": 0}, "mean_difference": 0.0467, "mean_absolute_difference_as_percent_of_the_mean_size": 3.3, "mean_absolute_difference_in_changes_between_members_as_percent_of_their_mean_size": 1.4}, "PBEsol against r²SCAN": {"on_each_member's_sign": {"agree": 3, "disagree": 0}, "on_each_pair's_order": {"agree": 3, "disagree": 0}, "mean_difference": -0.0633, "mean_absolute_difference_as_percent_of_the_mean_size": 4.5, "mean_absolute_difference_in_changes_between_members_as_percent_of_their_mean_size": 0.4}}}, {"quantity": "shift from the substrate's own line, of a surface atom that the species has changed, in eV", "methods_and_checks": ["Plane-wave PAW DFT in VASP 6.6.1, as the difference of total energies with and without a core hole, corrected on a surface for the hole's periodic images. Each functional takes the same structure, which r²SCAN+rVV10 in our DFT code relaxed, mostly from a learned potential's proposal. Each element's binding energies are tied to one measured line, so the functionals' agreement on their size shows little, and it's their changes between members that test them. The runs have a frozen core, and on our test molecules r²SCAN's 2p shifts of Al, Si, P and S were on average 6 to 7% larger than all-electron PySCF's, by up to 0.6 eV, and some metals' were off by as large a share or more. A small shift whose initial- and final-state parts nearly cancel can be off by a larger one. A member with unlike atoms of an element gives the sort that its note names. Unless the quantity names an element, that atom can be of another element from one member to the next, as the one that binds comes first. Outside metals each face has its own zero, its vacuum level, so a change of binding energy between faces includes that of their potentials, and spectra wouldn't show it as it stands. Members can differ in their site and coverage, and their own records have the known errors."], "members": [{"member": "HfCl4", "note": "4f7/2 of surface Hf bonded to 4 O and 2 F, and to Cl of the species; the mean of 1 at 0.05 and 1 at 0.46 in r²SCAN; its sort is unchecked against measurements", "r²SCAN": 0.26, "HSE06": 0.27, "PBEsol": 0.23}, {"member": "Hf(NMe2)4", "note": "4f7/2 of surface Hf bonded to 4 O and 2 F, and to N of the species; its sort is unchecked against measurements", "r²SCAN": -0.09, "HSE06": -0.06, "PBEsol": -0.07}, {"member": "HfCp(NMe2)3", "note": "4f7/2 of surface Hf bonded to 4 O and 2 F, and to N of the species; its sort is unchecked against measurements", "r²SCAN": -0.05, "HSE06": -0.02, "PBEsol": -0.03}], "agreement": {"margin": 0.1, "all methods": {"on_each_member's_sign": {"agree": 1, "disagree": 0, "too_close_to_tell": 2}, "on_each_pair's_order": {"agree": 2, "disagree": 0, "too_close_to_tell": 1}}, "HSE06 against r²SCAN": {"on_each_member's_sign": {"agree": 1, "disagree": 0, "too_close_to_tell": 2}, "on_each_pair's_order": {"agree": 2, "disagree": 0, "too_close_to_tell": 1}, "mean_difference": 0.0233, "mean_absolute_difference_as_percent_of_the_mean_size": 17.5, "mean_absolute_difference_in_changes_between_members_as_percent_of_their_mean_size": 5.7}, "PBEsol against r²SCAN": {"on_each_member's_sign": {"agree": 1, "disagree": 0, "too_close_to_tell": 2}, "on_each_pair's_order": {"agree": 2, "disagree": 0, "too_close_to_tell": 1}, "mean_difference": 0.00333, "mean_absolute_difference_as_percent_of_the_mean_size": 17.5, "mean_absolute_difference_in_changes_between_members_as_percent_of_their_mean_size": 14.3}}}, {"quantity": "N 1s binding energy from the clean face's vacuum level, in eV", "methods_and_checks": ["Plane-wave PAW DFT in VASP 6.6.1, as the difference of total energies with and without a core hole, corrected on a surface for the hole's periodic images. Each functional takes the same structure, which r²SCAN+rVV10 in our DFT code relaxed, mostly from a learned potential's proposal. Each element's binding energies are tied to one measured line, so the functionals' agreement on their size shows little, and it's their changes between members that test them. The runs have a frozen core, and on our test molecules r²SCAN's 2p shifts of Al, Si, P and S were on average 6 to 7% larger than all-electron PySCF's, by up to 0.6 eV, and some metals' were off by as large a share or more. A small shift whose initial- and final-state parts nearly cancel can be off by a larger one. A member with unlike atoms of an element gives the sort that its note names. Unless the quantity names an element, that atom can be of another element from one member to the next, as the one that binds comes first. Outside metals each face has its own zero, its vacuum level, so a change of binding energy between faces includes that of their potentials, and spectra wouldn't show it as it stands. Members can differ in their site and coverage, and their own records have the known errors."], "members": [{"member": "Hf(NMe2)4", "note": "1s of N in Hf(NMe2)4, bonded to 2 C and Hf, and to Hf of the surface; its sort is unchecked against measurements", "r²SCAN": 403.56, "HSE06": 403.71, "PBEsol": 403.71}, {"member": "HfCp(NMe2)3", "note": "1s of N in HfCp(NMe2)3, bonded to 2 C and Hf, and to Hf of the surface; its sort is unchecked against measurements", "r²SCAN": 403.42, "HSE06": 403.55, "PBEsol": 403.58}], "agreement": {"margin": 0.1, "all methods": {"on_each_member's_sign": {"agree": 2, "disagree": 0}, "on_each_pair's_order": {"agree": 1, "disagree": 0}}, "HSE06 against r²SCAN": {"on_each_member's_sign": {"agree": 2, "disagree": 0}, "on_each_pair's_order": {"agree": 1, "disagree": 0}, "mean_difference": 0.14, "mean_absolute_difference_as_percent_of_the_mean_size": 0.0, "mean_absolute_difference_in_changes_between_members_as_percent_of_their_mean_size": 14.3}, "PBEsol against r²SCAN": {"on_each_member's_sign": {"agree": 2, "disagree": 0}, "on_each_pair's_order": {"agree": 1, "disagree": 0}, "mean_difference": 0.155, "mean_absolute_difference_as_percent_of_the_mean_size": 0.0, "mean_absolute_difference_in_changes_between_members_as_percent_of_their_mean_size": 7.1}}}, {"quantity": "C 1s binding energy from the clean face's vacuum level, in eV", "methods_and_checks": ["Plane-wave PAW DFT in VASP 6.6.1, as the difference of total energies with and without a core hole, corrected on a surface for the hole's periodic images. Each functional takes the same structure, which r²SCAN+rVV10 in our DFT code relaxed, mostly from a learned potential's proposal. Each element's binding energies are tied to one measured line, so the functionals' agreement on their size shows little, and it's their changes between members that test them. The runs have a frozen core, and on our test molecules r²SCAN's 2p shifts of Al, Si, P and S were on average 6 to 7% larger than all-electron PySCF's, by up to 0.6 eV, and some metals' were off by as large a share or more. A small shift whose initial- and final-state parts nearly cancel can be off by a larger one. A member with unlike atoms of an element gives the sort that its note names. Unless the quantity names an element, that atom can be of another element from one member to the next, as the one that binds comes first. Outside metals each face has its own zero, its vacuum level, so a change of binding energy between faces includes that of their potentials, and spectra wouldn't show it as it stands. Members can differ in their site and coverage, and their own records have the known errors."], "members": [{"member": "Hf(NMe2)4", "note": "1s of C in Hf(NMe2)4, bonded to 3 H and N; its sort is unchecked against measurements", "r²SCAN": 290.8, "HSE06": 290.86, "PBEsol": 290.74}, {"member": "HfCp(NMe2)3", "note": "1s of C in HfCp(NMe2)3, bonded to 3 H and N; its sort is unchecked against measurements", "r²SCAN": 290.68, "HSE06": 290.73, "PBEsol": 290.67}], "agreement": {"margin": 0.1, "all methods": {"on_each_member's_sign": {"agree": 2, "disagree": 0}, "on_each_pair's_order": {"agree": 0, "disagree": 0, "too_close_to_tell": 1}}, "HSE06 against r²SCAN": {"on_each_member's_sign": {"agree": 2, "disagree": 0}, "on_each_pair's_order": {"agree": 1, "disagree": 0}, "mean_difference": 0.055, "mean_absolute_difference_as_percent_of_the_mean_size": 0.0, "mean_absolute_difference_in_changes_between_members_as_percent_of_their_mean_size": 8.3}, "PBEsol against r²SCAN": {"on_each_member's_sign": {"agree": 2, "disagree": 0}, "on_each_pair's_order": {"agree": 0, "disagree": 0, "too_close_to_tell": 1}, "mean_difference": -0.035, "mean_absolute_difference_as_percent_of_the_mean_size": 0.0, "mean_absolute_difference_in_changes_between_members_as_percent_of_their_mean_size": 41.7}}}]}